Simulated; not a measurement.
{"formula": "Ba6GaSi2", "space_group": "Immm", "property": "relaxed structure and formation energy", "method": {"name": "r²SCAN", "program": "dft", "known_error": "On alloys and other crystals with few anions or none in our tests, it missed measured formation enthalpies by 0.05 eV per atom and volumes by 1.5% on average. Its competing phases and elements may have used any of our builds. Put on one zero, their energies agreed within 0.13 meV per atom in nine of ten, but about one magnetic run in fifty ended in another state."}, "notes": ["A learned potential took the relaxation's first steps, and DFT finished it. No distortion of lower symmetry was looked for, except any that an order of spins or orbitals brings, so the crystal may be unstable against one.", "The hull is built from a list of measured and predicted phases of these elements, in the same method. Most of those were relaxed by a learned potential and then loosely by DFT, which in a few left the potential's cell as it was.", "A label such as Ba1 counts that element's sites, in the structure's order.", "The formation energy is relative to bcc Ba, α-Ga and diamond Si.", "Our list of phases has no other structure of this formula, so none was compared."], "caution": "Some of these results are doubtful; see the notes after them.", "structure": {"cell": {"a": 11.145, "b": 11.412, "c": 11.734}, "sites": [["Ba", "8l", 0, 0.2011, 0.2288], ["Ba", "8m", 0.3031, 0, 0.3254], ["Ba", "8n", 0.2844, 0.1772, 0], ["Ga", "2a", 0, 0, 0], ["Ga", "2c", 0.5, 0.5, 0], ["Si", "4g", 0, 0.3864, 0], ["Si", "4j", 0.5, 0, 0.1044]], "relaxed_in": "r²SCAN", "before_relaxation": {"source": "a calculated one from the Alexandria database", "space_group": "Immm", "cell": {"a": 11.215, "b": 11.397, "c": 11.766}, "sites": [["Ba", "8l", 0, 0.2023, 0.227], ["Ba", "8m", 0.3025, 0, 0.3212], ["Ba", "8n", 0.2825, 0.1795, 0], ["Ga", "2a", 0, 0, 0], ["Ga", "2c", 0.5, 0.5, 0], ["Si", "4g", 0, 0.3885, 0], ["Si", "4j", 0.5, 0, 0.1029]]}}, "values": {"formation_energy_eV_per_atom": -0.34, "energy_above_hull_meV_per_atom": 70, "cohesive_energy_eV_per_atom": 3.05, "band_gap_eV": 0.0, "states_at_fermi_level_per_eV_per_atom": 0.26, "unenhanced_sommerfeld_coefficient_mJ_per_K2_per_mol_of_atoms": 0.61, "density_g_per_cm3": 4.23, "volume_Å3_per_atom": 41.45, "magnetic_order": "antiferromagnetic", "kind_of_order_is_decided_in_this_method": true, "net_moment_μB_per_formula_unit": 0.0, "dimensions_of_bonding": 3, "is_polar": false, "nearest_neighbours_Å": {"Si–Si": 2.45, "Ba–Si": 3.27, "Ba–Ga": 3.53}, "neighbours": {"Ba1": "2 Si at 3.42 and 3.93 Å, 2 Ga at 3.53 and 3.92 Å and 8 Ba at 4.11 to 4.24 Å", "Ba2": "3 Si (2 at 3.27 and 1 at 3.40 Å), 1 Ga at 3.95 Å and 10 Ba at 4.10 to 4.39 Å", "Ba3": "3 Si (2 at 3.37 and 1 at 3.97 Å), 1 Ga at 3.76 Å and 9 Ba at 4.04 to 4.33 Å", "Ga1": "8 Ba (4 at 3.53 and 4 at 3.76 Å) [cube]", "Ga2": "8 Ba (4 at 3.92 and 4 at 3.95 Å)", "Si1 and Si2": "1 Si at 2.45 to 2.59 Å and 8 Ba (6 at 3.27 to 3.42 and 2 at 3.93 to 3.97 Å)"}, "lowest_mixture_of_other_formulas": [{"formula": "Ba2Si", "space_group": "Pnma", "share_of_atoms": 0.667, "formation_energy_eV_per_atom": -0.448, "structure_is_from": "the Materials Project"}, {"formula": "Ba8Ga7", "space_group": "P2_13", "share_of_atoms": 0.238, "formation_energy_eV_per_atom": -0.468, "structure_is_from": "the Materials Project"}, {"formula": "Ba", "share_of_atoms": 0.095}], "energy_above_that_mixture_meV_per_atom": 70}, "notes_on_the_results": {"notes": ["The states at the Fermi level are averaged over about 0.1 eV. Its bands overlap so little that this average may be what gives it most of them, so they and the Sommerfeld coefficient are only rough.", "DFT often gives a metal weak moments that the real one lacks, so this one's may not be real.", "In its magnetic order, a distortion strains the crystal by up to 0.3% and shifts atoms by up to 0.05 Å, which is averaged out in the structure that is given.", "Any gap is under 0.05 eV, as the valence and conduction bands touch or nearly do."]}, "run_times": {"relaxation_and_ground_state": ["The learned potential PET-MAD, first guess at the structure, which DFT may not use (18 atoms): 12 s on 4 vCPUs (Intel Xeon).", "r²SCAN single point (18 atoms, 16 k-points, spin-polarised): 28 s on 4 vCPUs (AMD EPYC).", "r²SCAN single point, 10 runs (light settings): from 9 s (18 atoms, 72 k-points) to 60 s (36 atoms, 32 k-points, spin-polarised) on 16 vCPUs (AMD EPYC), summing to 5.3 min.", "r²SCAN relaxation, 5 runs (spin-polarised): from 53 s (18 atoms, 72 k-points, 6 steps) to 2.7 min (36 atoms, 60 k-points, 2 steps) on 16 vCPUs (AMD EPYC), summing to 8.6 min.", "r²SCAN single point with band energies, 2 runs (36 atoms, 60 k-points, spin-polarised): 4.2 min (bands at 20 k-points) and 5.5 min (bands at 72 k-points) on 16 vCPUs (AMD EPYC).", "Together these used 6.3 vCPU-hours."]}}